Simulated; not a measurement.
{"formula": "CsTl(SeO4)2", "space_group": "R-3", "property": "band gap", "method": {"name": "HSE06, without phonons or spin–orbit coupling, but for the values that name the coupling", "program": "dft", "known_error": "In our tests on 150 semiconductors to which it gave 1 to 4 eV, HSE06 missed the measured gap by 0.3 eV on average, and was up to about 1 eV too narrow in ionic ones."}, "notes": ["HSE06's band edges were sought on its k-mesh, at points where the ground state's bands lie at or near their edges, and where its own levels pointed to a narrower gap. So a place that symmetry doesn't fix is usually taken from those bands, and is only rough.", "The change that spin–orbit coupling makes to the gap is from HSE06 made self-consistent with it.", "Coordinates of k are in the reciprocal axes of the conventional cell."], "structure": {"cell": {"a": 5.179, "c": 27.374}, "sites": [["Cs", "3a", 0, 0, 0], ["Tl", "3b", 0, 0, 0.5], ["Se", "6c", 0, 0, 0.2357], ["O", "6c", 0, 0, 0.2949], ["O", "18f", 0.0016, 0.3037, 0.2157]], "relaxed_in": "r²SCAN", "starting_structure": "a calculated one from the Alexandria database"}, "values": {"band_gap_eV": 3.87, "gap_type": "indirect", "valence_top_at": "zone-boundary point k = (0, 0, 1.5)", "conduction_bottom_at": "Γ", "least_direct_gap_eV": 4.0, "least_direct_gap_at": "near k = (0, 0, 0.45)", "band_gap_with_spin_orbit_eV": 3.86, "least_direct_gap_with_spin_orbit_eV": 3.99}, "ground_state": {"method": "r²SCAN", "program": "dft", "energy_above_hull_meV_per_atom": 0, "band_gap_eV": 2.73, "band_gap_with_spin_orbit_eV": 2.73, "magnetic_order": "none"}, "run_times": {"this_property": ["HSE06 single point with band energies, 2 runs (12 atoms): 16 s (49 k-points, bands at 4 k-points) and 16 s (25 k-points, bands at 2 k-points) on 16 vCPUs (AMD EPYC).", "HSE06+SOC single point with band energies (12 atoms, 25 k-points, bands at 2 k-points): 79 s on 16 vCPUs (AMD EPYC).", "Together these used 30 vCPU-minutes."]}}